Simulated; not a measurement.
{"formula": "K2GaAlTe4", "space_group": "I-4", "property": "effective masses", "method": {"name": "r²SCAN+rVV10 without spin–orbit coupling or phonons, as the bare bands' conductivity masses, averaged over each edge's carriers at 300 K", "program": "The DFT code and BoltzTraP2 26.3.1", "known_error": "In our tests against HSE06 with spin–orbit coupling, r²SCAN's mean masses were 8% off for the electrons of 12 semiconductors and 13% off for the holes of nine, which were mostly too light."}, "notes": ["A carrier's mass is the harmonic mean over directions.", "The distance to the next band is the least at one k-point, among the states within 0.1 eV of the edge.", "Spin–orbit coupling on its heavy atoms can change the masses markedly.", "Coordinates of k are in the reciprocal axes of the conventional cell.", "The remaining notes are on the crystal's structure and ground state.", "The gap in r²SCAN+rVV10 is typically 20 to 30% too narrow, by our tests."], "structure": {"cell": {"a": 7.858, "c": 9.098}, "sites": [["K", "2a", 0, 0, 0], ["K", "2c", 0, 0.5, 0.25], ["Ga", "2b", 0, 0, 0.5], ["Al", "2d", 0, 0.5, 0.75], ["Te", "8g", 0.1661, 0.2483, 0.6288]], "relaxed_in": "r²SCAN+rVV10", "starting_structure": "a calculated one from the Alexandria database"}, "values": {"electron_mass_mₑ": 1.7, "electron_masses_by_direction_mₑ": {"in the ab plane": 2.4, "along c": 1.0}, "electron_density_of_states_mass_mₑ": 2.3, "effective_density_of_conduction_states_at_300_K_per_cm3": 9e+19, "conduction_bottom_at": "zone-boundary point k = (0, 0, 1)", "distance_to_the_next_conduction_band_eV": 0.9, "hole_mass_mₑ": 0.55, "hole_masses_by_direction_mₑ": {"in the ab plane": 0.8, "along c": 0.34}, "hole_density_of_states_mass_mₑ": 0.56, "effective_density_of_valence_states_at_300_K_per_cm3": 1.1e+19, "valence_top_at": "Γ", "distance_to_the_next_valence_band_eV": 0.74}, "ground_state": {"method": "r²SCAN+rVV10", "program": "dft", "energy_above_hull_meV_per_atom": 50, "magnetic_order": "none"}, "run_times": {"this_property": ["r²SCAN+rVV10 single point with band energies, 2 runs (8 atoms, 32 k-points): 9 s (bands at 32 k-points) and 14 s (bands at 59 k-points) on 4 vCPUs (AMD EPYC).", "r²SCAN+rVV10 single point with band energies, 4 runs (8 atoms, 32 k-points): from 12 s (bands at 206 k-points) to 41 s (bands at 259 k-points) on 16 vCPUs, summing to 1.7 min.", "BoltzTraP2, band interpolation and Boltzmann transport (8 atoms, 3 bands, 516 irreducible k-points): 11 s on 4 vCPUs (AMD EPYC).", "Together these used 30 vCPU-minutes."]}}